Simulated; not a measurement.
{"formula": "YbBeH4", "space_group": "C2/c", "property": "band gap", "method": {"name": "HSE06, without phonons or spin–orbit coupling, but for the values that name the coupling", "program": "dft", "known_error": "In our tests on two compounds of divalent ytterbium, HSE06's gap without spin–orbit coupling was 0.3 and 0.85 eV narrower than the measured one."}, "notes": ["HSE06's band edges were sought on its k-mesh, at points where the ground state's bands lie at or near their edges, and where its own levels pointed to a narrower gap. So a place that symmetry doesn't fix is usually taken from those bands, and is only rough.", "The change that spin–orbit coupling makes to the gap is from HSE06 made self-consistent with it.", "HSE06 puts ytterbium's filled 4f levels too high, so a gap that starts from them is too narrow, and far too narrow with the coupling.", "Coordinates of k are in the reciprocal axes of the conventional cell.", "The remaining notes are on the crystal's structure and ground state.", "r²SCAN binds trivalent Yb too weakly, by about 0.6 eV for each Yb atom beyond its usual error, and divalent YbCl₂ by 0.4, in our tests against measurement."], "caution": "The crystal's structure or ground state is in some doubt; see the notes after the results.", "structure": {"cell": {"a": 4.092, "b": 11.081, "c": 4.744, "beta": 98.64}, "sites": [["Yb", "4e", 0, 0.133, 0.25], ["Be", "4e", 0, 0.3965, 0.25], ["H", "8f", 0.0297, 0.3167, 0.0098], ["H", "8f", 0.22, 0.0363, 0.6397]], "relaxed_in": "r²SCAN", "starting_structure": "a guess, made by putting other elements into another crystal's structure, and relaxing or resizing it with learned potentials"}, "values": {"band_gap_eV": 1.15, "gap_type": "indirect", "valence_top_at": "zone-boundary point k = (0, 1, 0)", "conduction_bottom_at": "near k = (0.31, 0, −0.27)", "least_direct_gap_eV": 1.29, "least_direct_gap_at": "zone-boundary point k = (0, 1, 0)", "band_gap_with_spin_orbit_eV": 0.77, "least_direct_gap_with_spin_orbit_eV": 0.89}, "ground_state": {"method": "r²SCAN", "program": "dft", "energy_above_hull_meV_per_atom": 0, "band_gap_eV": 0.0, "band_gap_with_spin_orbit_eV": 0.0, "magnetic_order": "none"}, "notes_on_the_results": {"notes": ["The structure was relaxed as a metal's, since r²SCAN leaves it no gap.", "The remaining notes are on the crystal's structure and ground state.", "r²SCAN puts ytterbium's filled 4f states too high, which often closes a gap. In that functional the crystal's electrons nearly fill whole bands, so the real one may well be a semiconductor.", "Spin–orbit coupling takes the ground state's density of states at the Fermi level from 0.10 to 1.21 per eV per atom. So large a change may come from a sharp peak, and is then unreliable."]}, "run_times": {"this_property": ["HSE06 single point with band energies (12 atoms, 144 k-points, bands at 6 k-points): 86 s on 16 vCPUs (Intel Xeon).", "HSE06+SOC single point with band energies, 2 runs (12 atoms, 144 k-points): 6.7 min (bands at 1 k-point) and 18 min (bands at 16 k-points) on 16 vCPUs (Intel Xeon).", "Together these used 6.9 vCPU-hours."]}}